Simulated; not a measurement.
{"formula": "Ba4GdPd3O12", "space_group": "C2/m", "property": "Mössbauer parameters", "of": {"nucleus": "155Gd"}, "method": {"name": "r²SCAN", "program": "dft", "known_error": "In our tests its isomer shifts missed 17 measured ones by 0.02 mm/s on average, of a range of 0.7."}, "notes": ["The parameters are for atoms at rest. Velocities are for the γ ray of 86.5 keV. The coupling is eQVzz, for the ground level's tabulated quadrupole moment Q of +1270 mb (Stone, IAEA, INDC(NDS)-0833, 2021).", "The isomer shift is against a source in SmPd₃, from the density at the nucleus by a straight line that is fitted to the measured shifts of 17 sites. Thirteen of those sites are in closely related silicides, and none is in an oxide. In our tests on three metals, Vzz was 0.4 to 1.6 times the measured one.", "Spin–orbit coupling is left out, which can move the gradients at and beside Gd. In our tests it moved some heavy elements' by next to nothing, and Bi's in Bi₂Se₃ by over half.", "The gradients are those of the magnetic state, whose order, uneven filling of the orbitals or slight distortion can give a site a gradient or an asymmetry that the structure's symmetry forbids.", "The remaining notes are on the crystal's structure and ground state.", "Without a U, r²SCAN can turn an insulating oxide or halide with moments into a metal.", "r²SCAN can choose the wrong magnetic order in a metal."], "caution": "The crystal's structure or ground state is in some doubt; see the notes after the results.", "structure": {"cell": {"a": 10.178, "b": 5.858, "c": 10.835, "beta": 112.49}, "sites": [["Ba", "4i", 0.1301, 0, 0.3804], ["Ba", "4i", 0.2756, 0, 0.8581], ["Gd", "2a", 0, 0, 0], ["Pd", "2d", 0, 0.5, 0.5], ["Pd", "4i", 0.4294, 0, 0.2368], ["O", "4i", 0.2366, 0, 0.1001], ["O", "4i", 0.378, 0, 0.6076], ["O", "8j", 0.0117, 0.2592, 0.8555], ["O", "8j", 0.1144, 0.2751, 0.6402]], "relaxed_in": "r²SCAN", "starting_structure": "a guess, made by putting other elements into another crystal's structure, and relaxing or resizing it with learned potentials"}, "values": {"sites": {"Gd": {"isomer_shift_mm_per_s": 0.41, "quadrupole_coupling_mm_per_s": -1.4, "Vzz_1e21_V_per_m2": -3.18, "asymmetry": 0.17, "Vzz_axis": "at 43° to its shortest bond (to O)"}}}, "ground_state": {"method": "r²SCAN", "program": "dft", "energy_above_hull_meV_per_atom": 4, "magnetic_order": "ferromagnetic"}, "notes_on_the_results": {"notes": ["No hyperfine field is given, since in our tests at Eu and Gd its contact part was 3 to 8 times the whole measured field.", "The remaining notes are on the crystal's structure and ground state.", "The ground state's Fermi level lies about 0.2 eV below a gap of about 2.0 eV, with 1 hole between them for every 20 atoms. A functional without exact exchange, or a high symmetry, can spread out a carrier that the real crystal traps."]}, "run_times": {"this_property": ["r²SCAN single point with electric field gradients, 2 runs (20 atoms, spin-polarised): 70 s (324 k-points) and 5.4 min (726 k-points) on 16 vCPUs."]}}